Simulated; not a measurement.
{"formula": "CeNi3", "space_group": "P6_3/mmc", "property": "Bader charges", "method": {"name": "r²SCAN, with Bader's analysis of the density", "program": "our DFT code", "known_error": "In our tests on over 100 crystals, our DFT code's and VASP's mean charges of an element differed by 0.01 e in the median, and by about 0.3 e at most, in perchlorates, where our DFT code's match a calculation with all the electrons."}, "notes": ["Sites are numbered by element in the order of the structure's list, and are given only where an element's atoms differ by 0.05 e or more.", "A Bader charge is not an oxidation state: in a salt it's usually smaller, and in an alloy it also counts how the atoms share the space.", "Our own script averages the atoms' charges, and gives any maximum of the density on a bond between two like atoms of a non-metal or metalloid to those atoms.", "Electrons between the atoms, as in an electride, count as an atom's unless the density has a maximum there.", "The remaining notes are on the crystal's structure and ground state.", "r²SCAN leaves the 4f electron of trivalent Ce at the Fermi level, which can make an insulator a metal. A partly filled 4f shell has several states in r²SCAN, and a calculation can end in one that is up to 0.1 eV per atom above the lowest."], "caution": "The crystal's structure or ground state is in some doubt; see the notes after the results.", "values": {"mean_charges_e": {"Ce": 1.21, "Ni": -0.4}, "charges_of_unlike_sites_e": {"Ce1": 1.4, "Ce2": 1.12, "Ni1": -0.51, "Ni2": -0.28, "Ni3": -0.29, "Ni4": -0.42}, "mean_basin_volumes_Å3": {"Ce": 18.1, "Ni": 12.8}}, "structure": {"cell": {"a": 4.888, "c": 16.415}, "sites": [["Ce", "2c", "1/3", "2/3", 0.25], ["Ce", "4f", "1/3", "2/3", 0.0419], ["Ni", "2a", 0, 0, 0], ["Ni", "2b", 0, 0, 0.25], ["Ni", "2d", "1/3", "2/3", 0.75], ["Ni", "12k", 0.166, 0.332, 0.6272]], "relaxed_in": "r²SCAN", "starting_structure": "a measured one from the Crystallography Open Database"}, "ground_state": {"method": "r²SCAN", "program": "our DFT code", "energy_above_hull_meV_per_atom": 0, "magnetic_order": "ferromagnetic", "kind_of_order_is_decided_in_this_method": false}, "notes_on_the_results": {"notes": ["The remaining notes are on the crystal's structure and ground state.", "The magnetic order is undecided, since the lowest states are too close to rank with confidence. DFT often gives a metal weak moments that the real one lacks, so this one's may not be real."]}, "run_times": {"this_property": ["Our DFT code, r²SCAN single point with Bader charges (24 atoms, 300 k-points, spin-polarised): 1.9 min on 16 vCPUs (AMD EPYC)."]}}